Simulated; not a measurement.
{"formula": "Pr2ZnMnO6", "space_group": "C2/m", "property": "relaxed structure and formation energy", "method": {"name": "r²SCAN+U (U = 1.7 eV on Mn)", "program": "our DFT code", "known_error": "On oxides and halides with a U in our tests, it missed measured formation enthalpies by 0.03 eV per atom and volumes by 1% on average. Its competing phases and elements may have used any of our builds. Put on one zero, their energies agreed within 0.13 meV per atom in nine of ten, but about one magnetic run in fifty ended in another state."}, "notes": ["A learned potential took the relaxation's first steps, and DFT finished it. No distortion of lower symmetry was looked for, except any that an order of spins or orbitals brings, so the crystal may be unstable against one.", "The hull is built from a list of measured and predicted phases of these elements, in the same method. Most of those were relaxed by a learned potential and then loosely by DFT, which in a few left the potential's cell as it was.", "The energies of the metals with a U, and of O₂, F₂ and Cl₂, each have a shift that is fitted to measured formation enthalpies.", "A label such as O1 counts that element's sites, in the structure's order.", "The formation energy is relative to double hcp Pr, hcp Zn, Mn's fitted energy and O₂'s fitted energy.", "Our list of phases has no other structure of this formula, so none was compared.", "Pr is calculated as trivalent, with its 4f electrons held in the core, so their moment and levels are left out. Its PAW file is pslibrary's, regenerated with an added f projector that was set by agreement with VASP.", "Holding 4f in the core leaves false steps in formation energy from one lanthanide to the next. In our tests against measurement, and relative to La₂O₃, the sesquioxides in plain r²SCAN are bound too weakly by 0.4 eV for each Pr, 0.25 for Nd and 0.1 for Sm, and too strongly by up to 0.1 for Tb to Er and 0.2 for Tm. Gd's and Lu's, with 4f in the valence, are 0.15 and 0.2 too weak on that scale. The steps are smaller in alloys. The energy above the hull mostly cancels these steps. A frozen 4f shell overstates the lanthanides' contraction. In our r²SCAN tests against measured cells, insulators' volumes were typically 2% too large with Pr or Nd and 1 to 2% too small with Dy to Tm, against 0.5% too large with Y, La or Lu. Pr's filled 4f level can really lie above the anions' bands, and narrow the gap greatly. Pr₂O₃'s measured optical gap is 3.9 eV (quoted by Boust et al., arXiv:2110.00400), while in our test HSE06 gave 5.3 with Pr's 4f shell frozen.", "Its gap is called direct or indirect in the zone of the magnetic cell, which is twice as large as the crystal's primitive cell and folds its bands.", "In our tests on oxides, the gap in r²SCAN with a U missed measured ones by 0.5 eV on average, and was about as often too wide as too narrow.", "r²SCAN+U can choose the wrong magnetic order, or give one to a crystal that really has none."], "structure": {"cell": {"a": 9.484, "b": 5.423, "c": 5.542, "beta": 125.13}, "sites": [["Pr", "4i", 0.2493, 0, 0.7403], ["Zn", "2a", 0, 0, 0], ["Mn", "2d", 0, 0.5, 0.5], ["O", "4i", 0.2615, 0, 0.1811], ["O", "8j", 0.0453, 0.2569, 0.307]], "relaxed_in": "r²SCAN+U (U = 1.7 eV on Mn)", "before_relaxation": {"source": "a calculated one from the Open Quantum Materials Database", "space_group": "C2/m", "cell": {"a": 9.513, "b": 5.422, "c": 5.57, "beta": 125.05}, "sites": [["Pr", "4i", 0.2494, 0, 0.7399], ["Zn", "2a", 0, 0, 0], ["Mn", "2d", 0, 0.5, 0.5], ["O", "4i", 0.2613, 0, 0.1753], ["O", "8j", 0.0491, 0.256, 0.3103]]}}, "values": {"formation_energy_eV_per_atom": -2.838, "energy_above_hull_meV_per_atom": 0, "band_gap_eV": 2.35, "gap_is_direct": false, "least_direct_gap_eV": 2.5, "density_g_per_cm3": 7.1, "volume_Å3_per_atom": 11.66, "magnetic_order_without_4f_moments": "antiferromagnetic", "kind_of_order_is_decided_in_this_method": true, "net_moment_without_4f_moments_μB_per_formula_unit": 0.0, "dimensions_of_bonding": 3, "is_polar": false, "nearest_neighbours_Å": {"Mn–O": 1.9, "Zn–O": 2.04, "Pr–O": 2.38}, "neighbours": {"Pr": "11 O at 2.38 to 3.06 Å [1 more O at 3.17 Å]", "Zn": "6 O (4 at 2.04 and 2 at 2.07 Å) [ZnO₆ octahedron, angles 86 to 94°]", "Mn": "6 O (4 at 1.90 and 2 at 1.91 Å) [MnO₆ octahedron]", "O1": "1 Mn at 1.91 Å, 1 Zn at 2.07 Å (Mn–O–Zn 154°) and 3 Pr (1 at 2.38 and 2 at 2.76 Å)", "O2": "1 Mn at 1.90 Å, 1 Zn at 2.04 Å (Mn–O–Zn 159°) and 4 Pr (2 at 2.47 to 2.49 and 2 at 3.00 to 3.06 Å)"}, "shortest_distances_of_other_pairs_Å": {"Pr–Mn": 3.33, "Pr–Zn": 3.34, "Pr–Pr": 3.81, "Zn–Mn": 3.88}, "lowest_mixture_of_other_formulas": [{"formula": "Pr8Mn7O24", "space_group": "P-1", "share_of_atoms": 0.557, "formation_energy_eV_per_atom": -2.931, "structure_is_by_analogy": true}, {"formula": "ZnO", "space_group": "P6_3mc", "share_of_atoms": 0.2, "formation_energy_eV_per_atom": -1.71, "structure_is_from": "the Materials Project"}, {"formula": "Pr2O2(O2)", "space_group": "C2/m", "share_of_atoms": 0.171, "formation_energy_eV_per_atom": -3.126, "structure_is_by_analogy": true}, {"formula": "Pr2O3", "space_group": "Ia-3", "share_of_atoms": 0.071, "formation_energy_eV_per_atom": -3.637, "structure_is_from": "the Materials Project"}], "energy_above_that_mixture_meV_per_atom": -67}, "notes_on_the_results": {"notes": ["Through its 11 O, Pr shares faces with 4 Pr, 3 Zn and 3 Mn, edges with 2 Pr, 1 Zn and 1 Mn, and corners with 10 Pr. Through its 6 O, Zn shares faces with 6 Pr, edges with 2 Pr, and corners with 6 Mn. Through its 6 O, Mn shares faces with 6 Pr, edges with 2 Pr, and corners with 6 Zn.", "The relaxed crystal is itself among the listed phases, one from OQMD.", "Occupations of the d shells' natural orbitals, out of 1 for each spin, with U = 1.7 eV on Mn: Mn, majority 0.99 × 3, 0.49 × 2 and minority 0.33 × 2, 0.13 × 2, 0.12."]}, "run_times": {"relaxation_and_ground_state": ["The learned potential PET-OMat, first guess at the structure, which DFT may not use (10 atoms): 6 s on 4 vCPUs (AMD EPYC).", "Our DFT code, r²SCAN+U single point, 10 runs: from 11 s (10 atoms, 48 k-points, light settings) to 27 s (20 atoms, 30 k-points, spin-polarised, light settings) on 4 vCPUs (Intel Xeon), summing to 3.0 min.", "Our DFT code, r²SCAN+U single point, 4 runs (spin-polarised): from 9 s (20 atoms, 32 k-points, light settings) to 45 s (20 atoms, 192 k-points) on 16 vCPUs (Intel Xeon), summing to 77 s.", "Our DFT code, r²SCAN+U relaxation (10 atoms, 72 k-points, spin-polarised, 5 steps): 10 s on 16 vCPUs (Intel Xeon).", "Our DFT code, r²SCAN+U single point with band energies, 2 runs (20 atoms, 192 k-points, spin-polarised): 33 s (bands at 21 k-points) and 1.7 min (bands at 132 k-points) on 16 vCPUs (Intel Xeon).", "Together these used 71 vCPU-minutes."]}}